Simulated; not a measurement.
{"formula": "RhPtGa4", "space_group": "P4/mmm", "property": "Bader charges", "method": {"name": "r²SCAN, with Bader's analysis of the density", "program": "our DFT code", "known_error": "In our tests on over 100 crystals, our DFT code's and VASP's mean charges of an element differed by 0.01 e in the median, and by about 0.3 e at most, in perchlorates, where our DFT code's match a calculation with all the electrons."}, "notes": ["A Bader charge is not an oxidation state: in a salt it's usually smaller, and in an alloy it also counts how the atoms share the space.", "Our own script averages the atoms' charges, and gives any maximum of the density on a bond between two like atoms of a non-metal or metalloid to those atoms.", "Electrons between the atoms, as in an electride, count as an atom's unless the density has a maximum there.", "The values leave out spin–orbit coupling."], "values": {"mean_charges_e": {"Rh": -1.08, "Pt": -1.35, "Ga": 0.61}, "mean_basin_volumes_Å3": {"Rh": 20.6, "Pt": 23.8, "Ga": 14.5}}, "structure": {"cell": {"a": 4.139, "c": 5.969}, "sites": [["Rh", "1a", 0, 0, 0], ["Pt", "1d", 0.5, 0.5, 0.5], ["Ga", "4i", 0, 0.5, 0.2432]], "relaxed_in": "r²SCAN", "starting_structure": "a calculated one from the Alexandria database"}, "ground_state": {"method": "r²SCAN", "program": "our DFT code", "energy_above_hull_meV_per_atom": 52, "magnetic_order": "none"}, "run_times": {"this_property": ["Our DFT code, r²SCAN single point with Bader charges (6 atoms, 864 k-points): 18 s on 4 vCPUs (AMD EPYC)."]}}